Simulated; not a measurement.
{"formula": "FeNi6Pt2", "space_group": "C2/m", "property": "magnetocrystalline anisotropy and orbital moments", "method": {"name": "r²SCAN with spin–orbit coupling, in the projected form, by second variation, summed by tetrahedra", "program": "dft", "known_error": "On 20 ferromagnetic metals in our tests, given their measured structures and orders, it had the measured easy direction for 16 and the anisotropy constant within a factor of two for 10, but another order can reverse its sign. r²SCAN has no unique form for spins that can tilt. On 60 random magnets with small cells, in the DFT code but with smearing, older PAW data and coarser k-meshes, the spin–orbit part in its multicollinear form, which we trust less, differed from the projected form's by a median of 21%, and had the other sign for 6. In the projected form, second variation came within 10% of self-consistent runs for 56 of the 58 of those that had both."}, "notes": ["The anisotropy field is 2K/M, the magnetic hardness is √(K/μ₀M²), and the bound on the energy product is for a coercivity as large as that field.", "With so heavy an element, second variation can be a third off a self-consistent result.", "The anisotropy is for 0 K, and includes the dipolar energy. We haven't tested the orbital moments against measurements.", "An element's sites are numbered as they come in the structure.", "The remaining notes are on the crystal's structure and ground state.", "r²SCAN puts the magnetic metals Cr, Fe and Co too low in energy beside many of their compounds, so one that has been made can seem unstable, most of all where that element is among its competing phases.", "r²SCAN can give a metal moments that are too large, or that the real one lacks, and can choose the wrong order."], "values": {"anisotropy_constant_MJ_per_m3": 1.7, "anisotropy_energy_meV_per_magnetic_atom": 0.16, "easy_axis": "[1 0 0.30]", "hard_axis": "b", "direction_is_clear_of_the_k_point_error": true, "anisotropy_field_T": 4.8, "magnetic_hardness_parameter": 1.65, "bound_on_the_energy_product_kJ_per_m3": 157, "spin_magnetisation_T": 0.89, "orbital_moments_μB": {"spins along [1 0 0.30]": {"Fe": 0.053, "Ni1": 0.031, "Ni2": 0.042, "Ni3": 0.035, "Pt": 0.092}, "spins along [0.05 0 1]": {"Fe": 0.05, "Ni1": 0.022, "Ni2": 0.049, "Ni3": 0.052, "Pt": 0.07}}}, "structure": {"cell": {"a": 8.19, "b": 3.594, "c": 7.703, "beta": 109.32}, "sites": [["Fe", "2a", 0, 0, 0], ["Ni", "4i", 0.0039, 0, 0.6837], ["Ni", "4i", 0.3316, 0, 0.1029], ["Ni", "4i", 0.343, 0, 0.791], ["Pt", "4i", 0.3324, 0, 0.4331]], "relaxed_in": "r²SCAN", "starting_structure": "a calculated one from the Alexandria database"}, "ground_state": {"method": "r²SCAN", "program": "dft", "energy_above_hull_meV_per_atom": 58, "magnetic_order": "ferromagnetic"}, "notes_on_the_results": {"notes": ["Spin–orbit coupling is added to the collinear state by second variation. In r²SCAN the spin moments within atomic spheres are Fe 3.18, Ni1 0.85, Ni2 0.82, Ni3 0.81, Pt 0.28 μB. The magnetic atoms are taken to be those of Fe, Ni1, Ni2 and Ni3.", "The easiest direction is [1 0 0.30]. Spins along [0.05 0 1] cost 0.162 meV per magnetic atom more, and along b, the hardest, 0.384. The barrier between the first two is K = 1.70 MJ/m³, to within about 0.21 from the k-points and how they are summed.", "In meV per magnetic atom, the energy along [0.05 0 1] less that along [1 0 0.30] is made of +0.119 from spin–orbit coupling in second variation with smearing, +0.039 from removing the smearing and +0.004 from the dipolar fields between the atoms (without a sample's shape). Half the change in each element's spin–orbit energy is Fe −0.003, Ni −0.035, Pt +0.034. That splits what two elements cause together equally between them, and would add up to the first part if second order were exact. Here the shares add up to −0.004, which is far from it, so they are at best a rough guide to which element causes the anisotropy.", "Orbital moments are means over a site's atoms, projected on orthogonalised (Löwdin) atomic orbitals, in second variation, and positive where parallel to the atom's spin.", "The dipolar part is summed over the spin density of the run without spin–orbit coupling. It leaves out each atom's field on itself, taking an atom to be all the points that lie nearest to it. With touching spheres as the atoms, it would be +0.003 meV per magnetic atom, in place of +0.004.", "In its projected form, r²SCAN sees the spin density only along the direction that is being tested, so a tilt of the spins away from that direction has no exchange field.", "The finest k-mesh has 11,664 points. The directions' energies are summed on it by tetrahedra, which have no smearing but converge more slowly with the k-mesh. The density, the spin and orbital moments and the elements' shares have a Gaussian smearing of 0.1 eV. The PAW data and the cutoff, of 627 eV, are the defaults of the DFT code."]}, "run_times": {"this_property": ["r²SCAN single point (9 atoms, 432 k-points, spin-polarised): 39 s on 8 vCPUs (Intel Xeon).", "NumPy and SciPy, dipolar sum over the spin density: 4 s on 8 vCPUs (Intel Xeon).", "r²SCAN single point with force-theorem magnetic anisotropy, continued from the converged state, 2 runs (9 atoms, 432 k-points, spin-polarised): 6.6 min (3,456-point k-mesh for the non-self-consistent bands) and 17 min (11,664-point k-mesh for the non-self-consistent bands) on 8 vCPUs (Intel Xeon).", "Together these used 3.3 vCPU-hours."]}}